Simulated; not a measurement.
{"material": "TiAl on GaP(001)", "family": "semiconductors under one contact", "design": {"semiconductor": "GaP", "face": "(001)", "contact": "TiAl"}, "name": "TiAl on GaP(001)", "semiconductor": "GaP", "semiconductor_face": "(001)", "contact": "TiAl", "contact_structure": "L1₀", "contact_space_group": "P4/mmm", "spin": "none, so any magnetic order is left out", "terminating_element": null, "segregated_element": null, "method": "Periodic cells of alternating semiconductor and contact, each with two interfaces and its own orientation of the contact, which takes the strain. The learned potential PET-MAD chose each cell's endings and arrangement. Our DFT code then relaxed all but the semiconductor's middle in r²SCAN (PAW, 480 eV). A barrier joins r²SCAN's Fermi level to the bulk's HSE06 band edges through the electrostatic potential in that middle, with spin–orbit coupling in the valence edge. It and the interface energy are means of the cell's two interfaces. The interface energy is against the bulk semiconductor and the strained contact, whose strain energy is the learned potential's, at the chemical potentials given, which are in the middle of any range that is left free, and against the pure element for any added atoms. That with no reservoir has each cell at the potentials that favour it least, of those that the two crystals allow. A relaxation has settled once its forces are under 0.12 eV/Å and the next step promises under 0.03 eV, or once they are under 0.35 eV/Å and two steps have gained under 0.03 eV.", "check_against_measurements": {"summary": "The calculated electron barriers were compared with 84 published values, for cleanly laid metals and a few silicides on 16 semiconductors, and their difference between two semiconductors under one contact was 0.42 eV off (root mean square), or 0.38 eV without two partly finished cases. Diamond, SiC, GaN and ZnO were then set aside, as their barriers had been 0.6 to 1.2 eV off in separate checks of changing the contact, and on the other eleven it was 0.30 eV off, against 0.58 eV for predicting none, with barriers that were 0.16 eV too low on average, and nearly 0.4 eV on ZnS, ZnTe and CdTe. The difference between two contacts on one III–V crystal was worse than predicting none, and so was that between two nitrides or other such compounds on Si or Ge. On Ge, counting a later comparison, six of the seven contacts that were calculated under 0.35 eV measure 0.49 to 0.60. The ordered alloys, InAs, GaSb, AlSb, AlP, BP, BAs, BeTe, CdSe, the polar faces of CdS, compound contacts on any of these but Si and Ge, hole barriers, interface energies and the effect of changing the face are unchecked.", "properties": {"electron barrier": {"bar": "missed, with an error in a change of 0.42 eV, against a bar of 0.40 and 1.50 for predicting no change, once two partly finished cases are counted", "least_change_taken_as_resolved": "0.45 eV"}}, "failed": {"a barrier's change between two contacts on one III–V crystal": "an error in a change of 0.22 eV, against a bar of 0.40 and 0.17 for predicting no change", "a barrier's change between two nitrides or other such compounds on Si or Ge": "an error in a change of 0.36 eV, against a bar of 0.40 and 0.26 for predicting no change"}}, "notes": ["every interface is clean and at 0 K; the search lets the outer 3 to 4 Å of each crystal mix, which for a reactive metal can take up most or all of the contact, as that may be only 11 Å thick", "the search is short and can miss the lowest arrangement, and the barriers have no image lowering or band bending", "the k-mesh is shifted to leave out the zone's centre, so states at a band's very edge aren't sampled; a negative barrier means that the Fermi level lies in the band, and its size is rough", "VASP supplied the band edges' small steps from the k-mesh to the true extrema, and the spin–orbit shift"], "caution": "Some of these results are doubtful; see the notes after them.", "electron_barrier_eV": 0.98, "hole_barrier_eV": 1.25, "hse06_band_gap_eV": 2.23, "interface_energy_J_per_m2": 0.37, "interface_energy_with_no_reservoir_J_per_m2": 1.19, "values_are": "means over the cells", "cells_without_a_result": 0, "barrier_standard_error_eV": 0.1, "barrier_standard_error_is": "from the difference between a cell's two interfaces", "chemical_potentials_against_the_elements_eV": {"Ga": -0.53, "P": -0.53, "Ti": -0.45, "Al": -0.45}, "cells": [{"contact_face": "(001)", "contact_strains_percent": [-3.0, -3.0], "area_angstrom2": 59.4, "formula": "Al24Ga32P36Ti33", "electron_barrier_eV": 0.99, "hole_barrier_eV": 1.24, "interface_energy_J_per_m2": 0.28, "k_mesh": [4, 4, 1], "largest_force_eV_per_angstrom": 0.088, "relaxation_settled": true, "thickest_mixed_layer_angstrom": 0.4, "contact_atoms": 57, "contact_atoms_over_3.6_angstrom_from_the_semiconductors": 40, "structure_from_the_learned_potential": {"lattice_angstrom": [[7.707, 0.0, 0.0], [0.0, 7.707, 0.0], [-0.004, -3.856, 37.89]], "species": ["Al", "Al", "Al", "Al", "Al", "Al", "Al", "Al", "Ti", "Ti", "Ti", "Ti", "Ti", "Ti", "Ti", "Ti", "P", "P", "P", "P", "Ga", "Ga", "Ga", "Ga", "P", "P", "P", "P", "Ga", "Ga", "Ga", "Ga", "P", "P", "P", "P", "Ga", "Ga", "Ga", "Ga", "P", "P", "P", "P", "Ga", "Ga", "Ga", "Ga", "P", "P", "P", "P", "Ga", "Ga", "Ga", "Ga", "P", "P", "P", "P", "Ga", "Ga", "Ga", "Ga", "P", "P", "P", "P", "Ga", "Ga", "Ga", "Ga", "P", "P", "P", "P", "Ga", "Ga", "Ga", "Ti", "Ga", "P", "P", "P", "P", "Ti", "Ti", "Ti", "Ti", "Ti", "Ti", "Ti", "Ti", "Al", "Al", "Al", "Al", "Al", "Al", "Al", "Al", "Ti", "Ti", "Ti", "Ti", "Ti", "Ti", "Ti", "Ti", "Al", "Al", "Al", "Al", "Al", "Al", "Al", "Al", "Ti", "Ti", "Ti", "Ti", "Ti", "Ti", "Ti", "Ti"], "cartesian_positions_angstrom": [[-0.001, 1.925, -14.018], [-0.001, 5.779, -14.018], [3.853, 1.925, -14.018], [3.853, 5.778, -14.018], [1.926, 3.852, -14.003], [5.78, 3.852, -14.003], [1.926, 7.706, -14.004], [5.78, 7.706, -14.003], [0.0, 3.85, -11.952], [0.0, 7.704, -11.952], [3.854, 7.704, -11.952], [3.854, 3.85, -11.952], [1.926, 1.923, -11.916], [5.78, 1.923, -11.916], [1.926, 5.777, -11.916], [5.78, 5.777, -11.916], [3.854, 1.925, -10.27], [3.854, 5.779, -10.27], [0.0, 5.779, -10.27], [0.0, 1.925, -10.27], [5.782, 5.78, -8.825], [5.782, 1.926, -8.825], [1.929, 5.78, -8.825], [1.929, 1.926, -8.825], [5.78, 3.853, -7.492], [1.927, -0.001, -7.492], [1.927, 3.853, -7.491], [5.78, 7.706, -7.492], [3.854, 3.855, -6.123], [3.854, 0.001, -6.124], [0.0, 3.855, -6.124], [0.0, 0.001, -6.124], [3.854, 5.781, -4.769], [3.854, 1.927, -4.769], [0.0, 5.781, -4.769], [0.0, 1.927, -4.769], [5.781, 1.927, -3.406], [5.781, 5.781, -3.406], [1.927, 1.927, -3.406], [1.927, 5.781, -3.406], [5.781, 3.854, -2.044], [5.781, 0.0, -2.044], [1.927, 3.854, -2.044], [1.927, 0.0, -2.044], [0.0, 0.0, -0.681], [0.0, 3.854, -0.681], [3.854, 0.0, -0.681], [3.854, 3.854, -0.681], [0.0, 1.927, 0.681], [0.0, 5.781, 0.681], [3.854, 1.927, 0.681], [3.854, 5.781, 0.681], [1.927, 5.781, 2.044], [1.927, 1.927, 2.044], [5.781, 5.781, 2.044], [5.781, 1.927, 2.044], [1.927, 0.0, 3.406], [1.927, 3.854, 3.406], [5.781, 0.0, 3.406], [5.781, 3.854, 3.406], [3.854, 3.854, 4.769], [3.854, 0.0, 4.769], [7.708, 3.854, 4.769], [7.708, 0.0, 4.769], [3.836, 5.781, 6.155], [3.838, 1.925, 6.156], [7.712, 5.766, 6.124], [7.714, 1.94, 6.124], [5.793, 1.942, 7.474], [5.79, 5.765, 7.473], [1.901, 1.966, 7.519], [1.899, 5.745, 7.52], [6.076, 7.706, 8.763], [5.756, 3.853, 8.873], [1.822, 0.001, 8.913], [1.916, 3.854, 8.932], [3.945, 7.698, 9.674], [7.667, 3.854, 10.227], [3.858, 3.851, 10.258], [5.927, 7.705, 11.232], [1.511, 0.0, 11.27], [4.035, 5.874, 11.614], [4.032, 1.831, 11.617], [7.567, 5.79, 11.662], [7.564, 1.917, 11.665], [3.88, 3.852, 13.241], [1.94, 5.787, 13.277], [1.939, 1.917, 13.276], [7.705, 3.851, 13.299], [3.805, 7.705, 13.41], [5.773, 5.804, 13.441], [5.771, 1.9, 13.442], [-0.007, -0.002, 13.486], [1.934, 3.851, 15.394], [5.77, 3.851, 15.434], [3.825, 5.756, 15.452], [3.825, 1.947, 15.452], [1.924, 7.705, 15.459], [0.019, 5.751, 15.466], [0.018, 1.952, 15.466], [5.761, 7.705, 15.497], [5.772, 1.933, 17.546], [3.84, 7.704, 17.554], [5.773, 5.767, 17.546], [3.842, 3.85, 17.566], [1.926, 1.932, 17.568], [7.712, 7.704, 17.545], [1.926, 5.767, 17.568], [7.711, 3.85, 17.56], [7.7, 1.921, 19.665], [5.777, 7.704, 19.66], [7.7, 5.779, 19.665], [5.777, 3.85, 19.666], [3.852, 1.922, 19.667], [1.921, 7.704, 19.667], [3.852, 5.778, 19.667], [1.921, 3.85, 19.672], [5.777, 1.921, 21.771], [3.851, 7.702, 21.78], [5.777, 5.776, 21.771], [3.851, 3.849, 21.781], [1.922, 1.921, 21.771], [7.702, 7.702, 21.78], [1.922, 5.776, 21.77], [7.702, 3.849, 21.781]]}, "structure_relaxed_in_r2scan": {"lattice_angstrom": [[7.707, 0.0, 0.0], [0.0, 7.707, 0.0], [-0.005, -3.855, 37.838]], "species": ["Al", "Al", "Al", "Al", "Al", "Al", "Al", "Al", "Ti", "Ti", "Ti", "Ti", "Ti", "Ti", "Ti", "Ti", "P", "P", "P", "P", "Ga", "Ga", "Ga", "Ga", "P", "P", "P", "P", "Ga", "Ga", "Ga", "Ga", "P", "P", "P", "P", "Ga", "Ga", "Ga", "Ga", "P", "P", "P", "P", "Ga", "Ga", "Ga", "Ga", "P", "P", "P", "P", "Ga", "Ga", "Ga", "Ga", "P", "P", "P", "P", "Ga", "Ga", "Ga", "Ga", "P", "P", "P", "P", "Ga", "Ga", "Ga", "Ga", "P", "P", "P", "P", "Ga", "Ga", "Ga", "Ti", "Ga", "P", "P", "P", "P", "Ti", "Ti", "Ti", "Ti", "Ti", "Ti", "Ti", "Ti", "Al", "Al", "Al", "Al", "Al", "Al", "Al", "Al", "Ti", "Ti", "Ti", "Ti", "Ti", "Ti", "Ti", "Ti", "Al", "Al", "Al", "Al", "Al", "Al", "Al", "Al", "Ti", "Ti", "Ti", "Ti", "Ti", "Ti", "Ti", "Ti"], "cartesian_positions_angstrom": [[-0.001, 1.924, -14.021], [-0.001, 5.781, -14.021], [3.848, 1.924, -14.022], [3.848, 5.781, -14.022], [1.924, 3.852, -14.007], [5.777, 3.852, -14.006], [1.924, 7.706, -14.009], [5.777, 7.706, -14.008], [-0.002, 3.852, -11.982], [-0.003, 7.706, -11.98], [3.851, 7.706, -11.979], [3.85, 3.852, -11.981], [1.924, 1.924, -11.916], [5.777, 1.925, -11.921], [1.924, 5.78, -11.916], [5.778, 5.779, -11.921], [3.852, 1.927, -10.269], [3.852, 5.778, -10.269], [-0.003, 5.777, -10.27], [-0.004, 1.927, -10.27], [5.778, 5.78, -8.853], [5.778, 1.926, -8.853], [1.924, 5.78, -8.854], [1.924, 1.927, -8.854], [5.779, 3.854, -7.497], [1.925, -0.0, -7.498], [1.925, 3.854, -7.498], [5.779, 7.707, -7.497], [3.852, 3.854, -6.134], [3.852, -0.0, -6.134], [-0.001, 3.854, -6.134], [-0.001, -0.0, -6.134], [3.854, 5.781, -4.769], [3.854, 1.927, -4.769], [0.0, 5.781, -4.769], [0.0, 1.927, -4.769], [5.781, 1.927, -3.406], [5.781, 5.781, -3.406], [1.927, 1.927, -3.406], [1.927, 5.781, -3.406], [5.781, 3.854, -2.044], [5.781, 0.0, -2.044], [1.927, 3.854, -2.044], [1.927, 0.0, -2.044], [0.0, 0.0, -0.681], [0.0, 3.854, -0.681], [3.854, 0.0, -0.681], [3.854, 3.854, -0.681], [0.0, 1.927, 0.681], [0.0, 5.781, 0.681], [3.854, 1.927, 0.681], [3.854, 5.781, 0.681], [1.927, 5.781, 2.044], [1.927, 1.927, 2.044], [5.781, 5.781, 2.044], [5.781, 1.927, 2.044], [1.927, 0.0, 3.406], [1.927, 3.854, 3.406], [5.781, 0.0, 3.406], [5.781, 3.854, 3.406], [3.854, 3.854, 4.769], [3.854, 0.0, 4.769], [7.708, 3.854, 4.769], [7.708, 0.0, 4.769], [3.841, 5.78, 6.15], [3.841, 1.927, 6.15], [7.716, 5.768, 6.122], [7.716, 1.939, 6.122], [5.794, 1.931, 7.489], [5.794, 5.776, 7.489], [1.906, 1.958, 7.531], [1.906, 5.749, 7.531], [6.097, 7.707, 8.771], [5.778, 3.853, 8.876], [1.847, -0.0, 8.911], [1.922, 3.853, 8.93], [3.974, 7.705, 9.697], [7.683, 3.853, 10.276], [3.87, 3.852, 10.28], [5.947, 7.706, 11.311], [1.489, -0.001, 11.288], [4.013, 5.875, 11.614], [4.013, 1.829, 11.614], [7.55, 5.795, 11.689], [7.55, 1.91, 11.689], [3.866, 3.852, 13.23], [1.94, 5.775, 13.288], [1.94, 1.929, 13.288], [7.716, 3.852, 13.297], [3.751, 7.706, 13.436], [5.751, 5.826, 13.448], [5.75, 1.878, 13.448], [0.034, -0.002, 13.521], [1.931, 3.852, 15.418], [5.764, 3.852, 15.421], [3.821, 5.751, 15.464], [3.821, 1.953, 15.464], [1.921, 7.706, 15.487], [0.01, 5.745, 15.48], [0.01, 1.958, 15.48], [5.752, 7.706, 15.485], [5.767, 1.934, 17.536], [3.835, 7.705, 17.544], [5.767, 5.769, 17.536], [3.843, 3.851, 17.582], [1.921, 1.942, 17.571], [7.704, 7.705, 17.52], [1.921, 5.761, 17.571], [7.702, 3.852, 17.558], [7.692, 1.918, 19.642], [5.775, 7.705, 19.637], [7.692, 5.784, 19.642], [5.775, 3.851, 19.647], [3.851, 1.918, 19.647], [1.914, 7.705, 19.644], [3.851, 5.784, 19.647], [1.916, 3.851, 19.654], [5.774, 1.922, 21.73], [3.846, 7.705, 21.755], [5.774, 5.781, 21.73], [3.848, 3.851, 21.744], [1.917, 1.925, 21.718], [7.698, 7.705, 21.761], [1.917, 5.777, 21.718], [7.698, 3.851, 21.748]]}}, {"contact_face": "(001)", "contact_strains_percent": [2.2, 2.2], "area_angstrom2": 74.3, "formula": "Al27Ga40P46Ti39", "electron_barrier_eV": 0.93, "hole_barrier_eV": 1.3, "interface_energy_J_per_m2": 0.26, "rough_electron_barriers_at_the_semiconductors_upper_and_lower_faces_from_the_field_in_its_middle_eV": [0.85, 1.01], "k_mesh": [4, 4, 1], "largest_force_eV_per_angstrom": 0.081, "relaxation_settled": true, "thickest_mixed_layer_angstrom": 0.9, "contact_atoms": 66, "contact_atoms_over_3.6_angstrom_from_the_semiconductors": 38, "structure_from_the_learned_potential": {"lattice_angstrom": [[3.854, 7.707, 0.0], [-7.707, 3.854, 0.0], [2.73, -1.214, 37.791]], "species": ["Al", "Al", "Al", "Al", "Al", "Al", "Al", "Al", "Al", "Ti", "Ti", "Ti", "Ti", "Ti", "Ti", "Ti", "Ti", "Ti", "P", "P", "P", "P", "P", "P", "Ti", "Ga", "Ga", "Ga", "Ga", "Ga", "P", "P", "P", "P", "P", "Ga", "Ga", "Ga", "Ga", "Ga", "P", "P", "P", "P", "P", "Ga", "Ga", "Ga", "Ga", "Ga", "P", "P", "P", "P", "P", "Ga", "Ga", "Ga", "Ga", "Ga", "P", "P", "P", "P", "P", "Ga", "Ga", "Ga", "Ga", "Ga", "P", "P", "P", "P", "P", "Ga", "Ga", "Ga", "Ga", "Ga", "P", "P", "P", "P", "P", "Ga", "Ga", "Ga", "Ga", "Ga", "P", "P", "P", "P", "P", "Ga", "Ga", "Ga", "Ga", "Ti", "Ga", "Ti", "P", "P", "P", "P", "P", "Ti", "Ti", "Ti", "Ti", "Ti", "Ti", "Ti", "Ti", "Ti", "Al", "Al", "Al", "Al", "Al", "Al", "Al", "Al", "Al", "Ti", "Ti", "Ti", "Ti", "Ti", "Ti", "Ti", "Ti", "Ti", "Al", "Al", "Al", "Al", "Al", "Al", "Al", "Al", "Al", "Ti", "Ti", "Ti", "Ti", "Ti", "Ti", "Ti", "Ti", "Ti"], "cartesian_positions_angstrom": [[-4.53, 7.729, -14.344], [-5.859, 5.117, -14.327], [-1.901, 6.471, -14.319], [0.563, 5.169, -14.315], [-0.653, 2.575, -14.319], [-3.198, 10.309, -14.304], [-0.674, 8.999, -14.294], [-3.206, 3.864, -14.293], [1.903, 7.727, -14.264], [-3.898, 5.801, -12.517], [2.549, 5.756, -12.468], [-2.598, 1.957, -12.395], [1.196, 3.202, -12.321], [-2.6, 8.421, -12.294], [-5.104, 3.223, -12.221], [-1.28, 4.557, -12.2], [-0.054, 7.133, -12.143], [0.045, 0.537, -12.157], [-5.594, 5.271, -10.868], [-2.237, 6.438, -10.869], [-0.829, 2.45, -10.893], [0.858, 5.194, -10.814], [-0.194, 9.223, -10.476], [-3.7, 9.973, -10.46], [-4.554, 7.484, -10.196], [-2.107, 1.971, -9.017], [-1.909, 9.603, -8.919], [1.983, 5.827, -8.872], [-2.616, 5.877, -8.634], [-5.18, 5.601, -8.542], [-5.733, 7.695, -7.51], [1.925, 7.758, -7.594], [-1.999, 3.869, -7.58], [-1.943, 7.754, -7.443], [-5.756, 3.732, -7.421], [0.018, 7.713, -6.138], [-3.822, 3.828, -6.083], [-3.851, 7.732, -6.078], [-0.028, -0.004, -6.137], [-0.047, 3.86, -6.189], [-3.854, 1.927, -4.769], [-3.854, 5.781, -4.769], [-3.854, 9.634, -4.769], [0.0, 1.927, -4.769], [0.0, 5.781, -4.769], [1.927, 5.781, -3.406], [-1.927, 1.927, -3.406], [-1.927, 5.781, -3.406], [-1.927, 9.634, -3.406], [-5.781, 5.781, -3.406], [1.927, 7.708, -2.044], [-1.927, 3.854, -2.044], [-1.927, 7.708, -2.044], [-5.781, 3.854, -2.044], [1.927, 3.854, -2.044], [-3.854, 7.708, -0.681], [0.0, 0.0, -0.681], [0.0, 3.854, -0.681], [0.0, 7.708, -0.681], [-3.854, 3.854, -0.681], [-3.854, 9.634, 0.681], [0.0, 1.927, 0.681], [0.0, 5.781, 0.681], [0.0, 9.634, 0.681], [-3.854, 5.781, 0.681], [-1.927, 5.781, 2.044], [-1.927, 9.634, 2.044], [-5.781, 5.781, 2.044], [1.927, 5.781, 2.044], [-1.927, 1.927, 2.044], [-1.927, 7.708, 3.406], [-5.781, 3.854, 3.406], [1.927, 3.854, 3.406], [1.927, 7.708, 3.406], [-1.927, 3.854, 3.406], [0.0, 3.854, 4.769], [0.0, 7.708, 4.769], [-3.854, 3.854, 4.769], [-3.854, 7.708, 4.769], [-3.854, 11.561, 4.769], [0.082, 5.812, 6.094], [-0.015, 9.637, 6.181], [-3.906, 5.754, 6.138], [-3.833, 9.665, 6.182], [-0.05, 1.888, 6.118], [-1.879, 5.808, 7.315], [-5.886, 5.654, 7.497], [-1.937, 1.898, 7.525], [1.958, 5.872, 7.551], [-1.919, 9.681, 7.584], [-5.801, 7.672, 8.694], [-1.776, 3.921, 8.692], [-1.943, 7.642, 8.81], [1.901, 7.776, 9.055], [-5.84, 3.824, 9.146], [-3.647, 4.451, 9.811], [-3.911, 7.049, 9.859], [0.078, 3.925, 10.109], [-0.116, 7.535, 10.261], [-2.872, 9.938, 11.239], [2.655, 7.753, 11.36], [-5.459, 5.35, 11.422], [0.472, 5.648, 11.668], [-0.215, 2.43, 11.886], [-0.758, 9.048, 11.988], [-4.228, 7.744, 12.07], [-3.248, 4.203, 12.119], [-2.39, 2.033, 13.295], [2.634, 5.892, 13.352], [-1.133, 4.582, 13.404], [0.086, 7.245, 13.463], [0.256, 0.603, 13.495], [1.463, 3.31, 13.558], [-5.008, 3.255, 13.558], [-2.488, 8.44, 13.685], [-3.734, 5.92, 13.738], [2.066, 7.816, 15.453], [-0.524, 2.641, 15.479], [0.772, 5.26, 15.48], [-1.733, 6.491, 15.504], [-3.024, 3.889, 15.519], [-0.444, 9.09, 15.532], [-3.12, 10.369, 15.553], [-5.676, 5.206, 15.551], [-4.426, 7.862, 15.58], [1.403, 3.305, 17.514], [-3.71, 5.861, 17.487], [-1.142, 4.583, 17.51], [0.125, 0.729, 17.506], [-4.987, 3.29, 17.523], [-2.412, 2.012, 17.537], [2.683, 5.887, 17.545], [-2.438, 8.438, 17.486], [0.144, 7.16, 17.506], [0.762, 5.232, 19.504], [-4.352, 7.791, 19.493], [-1.798, 6.516, 19.499], [-0.5, 2.659, 19.512], [-5.646, 5.224, 19.494], [-3.067, 3.95, 19.502], [2.069, 7.805, 19.51], [-3.071, 10.362, 19.501], [-0.516, 9.072, 19.5], [1.424, 3.308, 21.469], [-3.73, 5.862, 21.478], [-1.146, 4.583, 21.522], [0.147, 0.725, 21.528], [-5.002, 3.285, 21.468], [-2.426, 2.013, 21.483], [2.708, 5.874, 21.465], [-2.442, 8.442, 21.526], [0.141, 7.162, 21.481]]}, "structure_relaxed_in_r2scan": {"lattice_angstrom": [[3.854, 7.707, 0.0], [-7.707, 3.854, 0.0], [2.734, -1.204, 37.734]], "species": ["Al", "Al", "Al", "Al", "Al", "Al", "Al", "Al", "Al", "Ti", "Ti", "Ti", "Ti", "Ti", "Ti", "Ti", "Ti", "Ti", "P", "P", "P", "P", "P", "P", "Ti", "Ga", "Ga", "Ga", "Ga", "Ga", "P", "P", "P", "P", "P", "Ga", "Ga", "Ga", "Ga", "Ga", "P", "P", "P", "P", "P", "Ga", "Ga", "Ga", "Ga", "Ga", "P", "P", "P", "P", "P", "Ga", "Ga", "Ga", "Ga", "Ga", "P", "P", "P", "P", "P", "Ga", "Ga", "Ga", "Ga", "Ga", "P", "P", "P", "P", "P", "Ga", "Ga", "Ga", "Ga", "Ga", "P", "P", "P", "P", "P", "Ga", "Ga", "Ga", "Ga", "Ga", "P", "P", "P", "P", "P", "Ga", "Ga", "Ga", "Ga", "Ti", "Ga", "Ti", "P", "P", "P", "P", "P", "Ti", "Ti", "Ti", "Ti", "Ti", "Ti", "Ti", "Ti", "Ti", "Al", "Al", "Al", "Al", "Al", "Al", "Al", "Al", "Al", "Ti", "Ti", "Ti", "Ti", "Ti", "Ti", "Ti", "Ti", "Ti", "Al", "Al", "Al", "Al", "Al", "Al", "Al", "Al", "Al", "Ti", "Ti", "Ti", "Ti", "Ti", "Ti", "Ti", "Ti", "Ti"], "cartesian_positions_angstrom": [[-4.548, 7.726, -14.35], [-5.864, 5.107, -14.336], [-1.9, 6.457, -14.318], [0.551, 5.162, -14.33], [-0.655, 2.577, -14.327], [-3.2, 10.317, -14.32], [-0.692, 9.0, -14.288], [-3.214, 3.875, -14.276], [1.895, 7.722, -14.268], [-3.918, 5.82, -12.519], [2.539, 5.752, -12.496], [-2.598, 1.955, -12.434], [1.176, 3.175, -12.352], [-2.635, 8.421, -12.331], [-5.136, 3.207, -12.19], [-1.244, 4.59, -12.18], [-0.086, 7.155, -12.161], [0.063, 0.528, -12.174], [-5.594, 5.264, -10.844], [-2.239, 6.463, -10.859], [-0.841, 2.451, -10.899], [0.886, 5.176, -10.83], [-0.145, 9.22, -10.458], [-3.691, 9.97, -10.49], [-4.545, 7.453, -10.198], [-2.106, 1.98, -9.024], [-1.906, 9.601, -8.967], [2.044, 5.832, -8.915], [-2.62, 5.881, -8.636], [-5.204, 5.61, -8.524], [-5.738, 7.704, -7.506], [1.933, 7.756, -7.587], [-2.0, 3.875, -7.568], [-1.949, 7.767, -7.446], [-5.756, 3.713, -7.421], [0.017, 7.709, -6.154], [-3.825, 3.824, -6.089], [-3.857, 7.733, -6.09], [-0.027, -0.003, -6.145], [-0.041, 3.864, -6.199], [-3.854, 1.927, -4.769], [-3.854, 5.781, -4.769], [-3.854, 9.634, -4.769], [0.0, 1.927, -4.769], [0.0, 5.781, -4.769], [1.927, 5.781, -3.406], [-1.927, 1.927, -3.406], [-1.927, 5.781, -3.406], [-1.927, 9.634, -3.406], [-5.781, 5.781, -3.406], [1.927, 7.708, -2.044], [-1.927, 3.854, -2.044], [-1.927, 7.708, -2.044], [-5.781, 3.854, -2.044], [1.927, 3.854, -2.044], [-3.854, 7.708, -0.681], [0.0, 0.0, -0.681], [0.0, 3.854, -0.681], [0.0, 7.708, -0.681], [-3.854, 3.854, -0.681], [-3.854, 9.634, 0.681], [0.0, 1.927, 0.681], [0.0, 5.781, 0.681], [0.0, 9.634, 0.681], [-3.854, 5.781, 0.681], [-1.927, 5.781, 2.044], [-1.927, 9.634, 2.044], [-5.781, 5.781, 2.044], [1.927, 5.781, 2.044], [-1.927, 1.927, 2.044], [-1.927, 7.708, 3.406], [-5.781, 3.854, 3.406], [1.927, 3.854, 3.406], [1.927, 7.708, 3.406], [-1.927, 3.854, 3.406], [0.0, 3.854, 4.769], [0.0, 7.708, 4.769], [-3.854, 3.854, 4.769], [-3.854, 7.708, 4.769], [-3.854, 11.561, 4.769], [0.09, 5.81, 6.094], [-0.003, 9.633, 6.166], [-3.9, 5.759, 6.134], [-3.828, 9.659, 6.179], [-0.057, 1.893, 6.112], [-1.872, 5.808, 7.326], [-5.887, 5.649, 7.497], [-1.938, 1.882, 7.544], [1.964, 5.868, 7.571], [-1.902, 9.679, 7.584], [-5.812, 7.66, 8.696], [-1.768, 3.918, 8.695], [-1.946, 7.644, 8.814], [1.88, 7.766, 9.07], [-5.843, 3.819, 9.113], [-3.666, 4.42, 9.807], [-3.915, 7.041, 9.877], [0.078, 3.918, 10.14], [-0.14, 7.515, 10.301], [-2.86, 9.808, 11.223], [2.779, 7.765, 11.332], [-5.47, 5.367, 11.434], [0.459, 5.636, 11.688], [-0.214, 2.388, 11.883], [-0.722, 9.076, 11.992], [-4.249, 7.743, 12.072], [-3.252, 4.204, 12.113], [-2.379, 2.058, 13.346], [2.613, 5.921, 13.33], [-1.123, 4.583, 13.41], [0.103, 7.269, 13.487], [0.251, 0.624, 13.555], [1.455, 3.325, 13.57], [-5.028, 3.254, 13.595], [-2.503, 8.459, 13.664], [-3.777, 5.916, 13.737], [2.059, 7.823, 15.474], [-0.528, 2.664, 15.504], [0.777, 5.262, 15.484], [-1.743, 6.501, 15.486], [-3.027, 3.897, 15.532], [-0.452, 9.096, 15.541], [-3.13, 10.372, 15.56], [-5.686, 5.217, 15.567], [-4.42, 7.874, 15.589], [1.401, 3.317, 17.509], [-3.707, 5.868, 17.487], [-1.141, 4.595, 17.502], [0.113, 0.736, 17.501], [-4.999, 3.298, 17.525], [-2.419, 2.022, 17.529], [2.683, 5.894, 17.552], [-2.439, 8.448, 17.479], [0.142, 7.16, 17.49], [0.757, 5.239, 19.483], [-4.349, 7.8, 19.471], [-1.793, 6.524, 19.478], [-0.506, 2.663, 19.483], [-5.656, 5.231, 19.473], [-3.063, 3.953, 19.474], [2.064, 7.812, 19.489], [-3.077, 10.373, 19.479], [-0.516, 9.075, 19.476], [1.42, 3.313, 21.415], [-3.735, 5.866, 21.428], [-1.148, 4.583, 21.477], [0.141, 0.738, 21.507], [-5.003, 3.294, 21.408], [-2.427, 2.016, 21.436], [2.702, 5.882, 21.421], [-2.448, 8.452, 21.484], [0.137, 7.171, 21.447]]}}, {"contact_face": "(110)", "contact_strains_percent": [0.5, -3.0], "area_angstrom2": 44.6, "formula": "Al18Ga23P27Ti22", "electron_barrier_eV": 1.02, "hole_barrier_eV": 1.21, "interface_energy_J_per_m2": 0.55, "rough_electron_barriers_at_the_semiconductors_upper_and_lower_faces_from_the_field_in_its_middle_eV": [1.31, 0.73], "depth_of_the_deepest_atom_whose_bonding_differs_from_the_bulks_angstrom": 4.0, "k_mesh": [6, 4, 1], "largest_force_eV_per_angstrom": 0.07, "relaxation_settled": true, "thickest_mixed_layer_angstrom": 1.9, "contact_atoms": 40, "contact_atoms_over_3.6_angstrom_from_the_semiconductors": 22, "structure_from_the_learned_potential": {"lattice_angstrom": [[3.854, 3.854, 0.0], [-7.707, 3.854, 0.0], [1.474, -2.823, 36.741]], "species": ["Ti", "Ti", "Ti", "Ti", "Al", "Al", "Al", "Al", "Ti", "Ti", "Ti", "Ti", "P", "P", "Ti", "P", "Ga", "Ga", "Ga", "P", "P", "P", "Ga", "Ga", "Ga", "P", "P", "P", "Ga", "Ga", "Ga", "P", "P", "P", "Ga", "Ga", "Ga", "P", "P", "P", "Ga", "Ga", "Ga", "P", "P", "P", "Ga", "Ga", "Ga", "P", "P", "P", "Ga", "Ga", "Ga", "P", "P", "P", "Ga", "Ga", "Ti", "P", "Al", "Al", "P", "P", "Ti", "Ti", "Ti", "Ti", "Al", "Al", "Al", "Al", "Ti", "Ti", "Ti", "Ti", "Al", "Al", "Al", "Al", "Ti", "Ti", "Ti", "Ti", "Al", "Al", "Al", "Al"], "cartesian_positions_angstrom": [[-1.03, 4.933, -14.7], [1.881, 2.016, -14.696], [-2.967, 3.003, -14.686], [-0.044, 0.092, -14.677], [-0.548, 2.511, -13.393], [1.402, 4.428, -13.31], [-3.428, 5.409, -13.335], [-5.358, 3.485, -13.183], [-0.943, 4.855, -11.87], [-0.074, 0.157, -11.826], [-2.939, 2.997, -11.819], [1.837, 2.042, -11.787], [-0.519, 2.49, -10.846], [-3.372, 5.512, -10.759], [-5.417, 3.684, -10.262], [-0.002, 5.728, -9.847], [1.739, 2.218, -9.184], [-1.778, 1.948, -8.841], [-2.034, 5.605, -8.63], [-5.82, 3.969, -7.628], [1.965, 3.845, -7.518], [-1.94, 3.757, -7.354], [-3.942, 3.848, -6.121], [0.024, -0.004, -6.144], [0.05, 3.867, -6.098], [-3.854, 5.781, -4.769], [0.0, 1.927, -4.769], [-3.854, 1.927, -4.769], [-1.927, 1.927, -3.406], [-1.927, 5.781, -3.406], [1.927, 1.927, -3.406], [-1.927, 3.854, -2.044], [-5.781, 3.854, -2.044], [1.927, 3.854, -2.044], [0.0, 0.0, -0.681], [0.0, 3.854, -0.681], [-3.854, 3.854, -0.681], [0.0, 1.927, 0.681], [-3.854, 1.927, 0.681], [-3.854, 5.781, 0.681], [-1.927, 5.781, 2.044], [1.927, 1.927, 2.044], [-1.927, 1.927, 2.044], [-5.781, 3.854, 3.406], [1.927, 3.854, 3.406], [-1.927, 3.854, 3.406], [0.0, 3.854, 4.769], [-3.854, 3.854, 4.769], [0.0, 0.0, 4.769], [-3.839, 1.928, 6.128], [-3.808, 5.787, 6.142], [-0.06, 1.917, 6.125], [-5.809, 5.735, 7.391], [-1.966, 1.994, 7.557], [-1.851, 5.793, 7.547], [1.855, 3.792, 8.754], [-5.594, 3.921, 8.868], [-2.004, 3.904, 9.037], [-3.829, 7.11, 9.766], [0.032, 3.627, 10.23], [-3.868, 4.452, 10.661], [-0.34, 1.358, 11.331], [-2.195, 2.596, 12.107], [-2.847, 7.201, 12.142], [-0.02, 4.546, 12.482], [-4.843, 5.545, 12.594], [-4.4, 3.091, 13.506], [-2.428, 4.936, 13.532], [2.367, 4.065, 13.538], [0.449, 2.114, 13.554], [-6.774, 3.542, 14.981], [-1.966, 2.584, 14.983], [-4.841, 5.474, 15.071], [-0.029, 4.512, 15.079], [0.455, 2.098, 16.402], [-2.434, 4.988, 16.394], [2.385, 4.031, 16.393], [-4.366, 3.064, 16.391], [-1.957, 2.584, 17.805], [-4.844, 5.472, 17.829], [-0.028, 4.51, 17.826], [-6.77, 3.544, 17.803], [0.454, 2.101, 19.223], [-2.436, 4.989, 19.226], [2.38, 4.025, 19.224], [-4.362, 3.062, 19.224], [-1.957, 2.581, 20.621], [-4.843, 5.468, 20.65], [-0.031, 4.511, 20.639], [-6.773, 3.543, 20.618]]}, "structure_relaxed_in_r2scan": {"lattice_angstrom": [[3.854, 3.854, 0.0], [-7.707, 3.854, 0.0], [1.478, -2.837, 36.741]], "species": ["Ti", "Ti", "Ti", "Ti", "Al", "Al", "Al", "Al", "Ti", "Ti", "Ti", "Ti", "P", "P", "Ti", "P", "Ga", "Ga", "Ga", "P", "P", "P", "Ga", "Ga", "Ga", "P", "P", "P", "Ga", "Ga", "Ga", "P", "P", "P", "Ga", "Ga", "Ga", "P", "P", "P", "Ga", "Ga", "Ga", "P", "P", "P", "Ga", "Ga", "Ga", "P", "P", "P", "Ga", "Ga", "Ga", "P", "P", "P", "Ga", "Ga", "Ti", "P", "Al", "Al", "P", "P", "Ti", "Ti", "Ti", "Ti", "Al", "Al", "Al", "Al", "Ti", "Ti", "Ti", "Ti", "Al", "Al", "Al", "Al", "Ti", "Ti", "Ti", "Ti", "Al", "Al", "Al", "Al"], "cartesian_positions_angstrom": [[-1.032, 4.939, -14.724], [1.881, 2.026, -14.714], [-2.959, 3.018, -14.694], [-0.046, 0.108, -14.689], [-0.551, 2.522, -13.397], [1.394, 4.438, -13.316], [-3.429, 5.417, -13.344], [-5.356, 3.485, -13.181], [-0.933, 4.843, -11.897], [-0.097, 0.156, -11.848], [-2.947, 2.991, -11.829], [1.834, 2.045, -11.808], [-0.527, 2.483, -10.836], [-3.379, 5.515, -10.802], [-5.43, 3.679, -10.295], [0.001, 5.687, -9.864], [1.759, 2.208, -9.178], [-1.799, 1.964, -8.849], [-2.026, 5.628, -8.652], [-5.806, 3.987, -7.601], [1.971, 3.858, -7.521], [-1.935, 3.776, -7.359], [-3.931, 3.848, -6.128], [0.029, -0.006, -6.149], [0.051, 3.866, -6.11], [-3.854, 5.781, -4.769], [0.0, 1.927, -4.769], [-3.854, 1.927, -4.769], [-1.927, 1.927, -3.406], [-1.927, 5.781, -3.406], [1.927, 1.927, -3.406], [-1.927, 3.854, -2.044], [-5.781, 3.854, -2.044], [1.927, 3.854, -2.044], [0.0, 0.0, -0.681], [0.0, 3.854, -0.681], [-3.854, 3.854, -0.681], [0.0, 1.927, 0.681], [-3.854, 1.927, 0.681], [-3.854, 5.781, 0.681], [-1.927, 5.781, 2.044], [1.927, 1.927, 2.044], [-1.927, 1.927, 2.044], [-5.781, 3.854, 3.406], [1.927, 3.854, 3.406], [-1.927, 3.854, 3.406], [0.0, 3.854, 4.769], [-3.854, 3.854, 4.769], [0.0, 0.0, 4.769], [-3.845, 1.932, 6.129], [-3.811, 5.786, 6.138], [-0.064, 1.922, 6.12], [-5.813, 5.729, 7.389], [-1.969, 1.995, 7.56], [-1.863, 5.786, 7.558], [1.861, 3.798, 8.735], [-5.627, 3.914, 8.872], [-2.004, 3.893, 9.039], [-3.864, 7.046, 9.783], [0.042, 3.589, 10.212], [-3.894, 4.438, 10.672], [-0.337, 1.368, 11.33], [-2.18, 2.605, 12.119], [-2.821, 7.219, 12.135], [-0.014, 4.567, 12.466], [-4.808, 5.562, 12.599], [-4.398, 3.109, 13.51], [-2.403, 4.944, 13.533], [2.391, 4.065, 13.519], [0.486, 2.122, 13.58], [-6.761, 3.546, 14.984], [-1.95, 2.579, 14.992], [-4.83, 5.47, 15.066], [-0.019, 4.51, 15.061], [0.462, 2.098, 16.41], [-2.427, 4.986, 16.39], [2.382, 4.019, 16.382], [-4.36, 3.056, 16.384], [-1.954, 2.58, 17.8], [-4.837, 5.465, 17.826], [-0.025, 4.507, 17.817], [-6.763, 3.538, 17.799], [0.455, 2.101, 19.217], [-2.431, 4.984, 19.23], [2.381, 4.025, 19.215], [-4.353, 3.053, 19.218], [-1.953, 2.578, 20.609], [-4.842, 5.466, 20.64], [-0.021, 4.507, 20.64], [-6.767, 3.54, 20.608]]}}], "notes_on_the_results": {"notes": ["in cells 1, 2 and 3 the two interfaces together are rich in the semiconductor's anions, as the search could choose among a face's endings and add atoms; a real contact with fewer to draw on could have another barrier", "in 1 of its 3 cells the two crystals have mixed, so the interface isn't abrupt: the barrier there is that of the mixed layer found, and not of the contact's own crystal and face, and the interface energy includes the heat of that reaction, as far as this thin cell and short search let it go", "the search could add or remove atoms at the chemical potentials given, as if from a reservoir, and the interface energy includes what that gained; had the two crystals been their only source, with pure elements left over, the same cells would give 1.19 J/m², or less if those elements reacted in turn"]}, "run_times": ["structure search with the learned potential PET-MAD, 6 runs (90 to 153 atoms): 531 to 941 s each on 16 vCPUs (AMD EPYC, Intel Xeon).", "r²SCAN relaxation in our DFT code, 3 runs (90 to 152 atoms): 81 to 115 s each on 16 vCPUs (AMD EPYC, Intel Xeon).", "r²SCAN single point in our DFT code (125 atoms): 506 s on 16 vCPUs (AMD EPYC).", "r²SCAN single point in our DFT code, 2 runs (90 to 152 atoms): 85 to 166 s each on 16 vCPUs (AMD EPYC)."]}